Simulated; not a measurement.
{"formula": "SmHoNCl3", "space_group": "C2/m", "property": "Bader charges", "method": {"name": "r²SCAN+rVV10, with Bader's analysis of the density", "program": "our DFT code", "known_error": "In our tests on ten compounds of lanthanides with 4f in the core, our DFT code's charge on the lanthanide was 0.03 to 0.08 e higher than VASP's, and no other element's differed by more."}, "notes": ["A Bader charge is not an oxidation state: in a salt it's usually smaller, and in an alloy it also counts how the atoms share the space.", "Our own script averages the atoms' charges, and gives any maximum of the density on a bond between two like atoms of a non-metal or metalloid to those atoms.", "The remaining notes are on the crystal's structure and ground state.", "Sm and Ho are calculated as trivalent, with their 4f electrons held in the core, so those moments and levels are left out. Their PAW files are pslibrary's, regenerated with an added f projector that was set by agreement with VASP.", "Sm's empty 4f level may really lie below the conduction band, and narrow the gap.", "The gap in r²SCAN+rVV10 is usually too narrow, unless a real 4f level lies inside it."], "caution": "The crystal's structure or ground state is in some doubt; see the notes after the results.", "values": {"mean_charges_e": {"Sm": 2.04, "Ho": 1.99, "N": -1.77, "Cl": -0.75}, "mean_basin_volumes_Å3": {"Sm": 17.0, "Ho": 14.6, "N": 16.9, "Cl": 28.9}}, "structure": {"cell": {"a": 15.362, "b": 3.866, "c": 10.398, "beta": 118.24}, "sites": [["Sm", "4i", 0.1363, 0, 0.2941], ["Ho", "4i", 0.4106, 0, 0.0478], ["N", "4i", 0.4263, 0, 0.8463], ["Cl", "4i", 0.0585, 0, 0.75], ["Cl", "4i", 0.2261, 0, 0.1102], ["Cl", "4i", 0.3416, 0, 0.4831]], "relaxed_in": "r²SCAN+rVV10", "starting_structure": "a calculated one from the Open Quantum Materials Database"}, "ground_state": {"method": "r²SCAN+rVV10", "program": "our DFT code", "energy_above_hull_meV_per_atom": 10, "magnetic_order_without_4f_moments": "none"}, "notes_on_the_results": {"notes": ["The remaining notes are on the crystal's structure and ground state.", "The crystal's strongest bonds, judged by their lengths, formed layers before its relaxation, and now form a three-dimensional network."]}, "run_times": {"this_property": ["Our DFT code, r²SCAN+rVV10 single point with Bader charges (12 atoms, 144 k-points): 13 s on 16 vCPUs (Intel Xeon)."]}}